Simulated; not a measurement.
{"material": "amorphous B₆₉C₃₁ at 2.101 g/cm³", "family": "covalent amorphous films", "design": {"base": "B", "second": "C", "second_percent": 31, "third": null, "third_percent": 0, "fourth": null, "fourth_percent": 0, "packing": 77}, "nominal_atomic_percent": {"B": 69.0, "C": 31.0}, "method": "Learned potentials (NEPs) cooled 6 melts of about 100 atoms (starting temperature 2900 to 3300 K) at 6.3 to 29 K/ps, at the design's density. Of several coolings of each, the amorphous one of lowest energy was annealed by the learned potential PET-MAD. The amorphous ones were 6 from NEP89. r²SCAN+rVV10 then relaxed each glass's atoms at 0 K. Springs hindered gas molecules from forming while it was hot, and where there is Si they also hinder any O from bonding to C or H. The density is an input. So fast a quench leaves far more dangling bonds than a real film has, and the composition may really crystallise or unmix. VASP then calculated the cells in r²SCAN+rVV10 at one k-point, without spin. A cell counts as relaxed if no force is over 0.15 eV/Å. A learned potential proposes how the ions follow a strain or a field, and directions in which it slides are pinned. That can leave one cell's modulus a fifth too high. The moduli are Voigt's averages, an upper bound. Neighbours are counted within 0.4 Å of the sum of their covalent radii but not across four-membered rings, and their means are over the atoms other than hydrogen. The mean bond length averages each kind of bond's median, and leaves out bonds to hydrogen. The formation energy is from the elements' crystals and molecules, whose runs had their own cutoff and k-meshes, with no correction. The electrons' responses are plain r²SCAN's. The spectrum is of independent electrons on a finer mesh, with the empty bands raised by HSE06's shift. The index is at 633 nm, from ε∞ in a finite field, with that spectrum's dispersion. A defect's absorption can pull a cell's index below √ε∞.", "check_against_measurements": {"summary": "Against measurements on deposited films, at their measured densities, this method's mean error, and its root-mean-square error in a change, were: Young's modulus 15% high and 31% (9 cases, and 4 with no value); index 31% high and 76% (10 cases, and 7 with no value); dielectric constant κ 4% low and 23% (13 cases, and 1 with no value). Over amorphous materials of all sorts, they were 1% high and 2% for 50 bond lengths, and 1% high and 13% for 53 coordination numbers. The index did no better than predicting no change. No formation energy or thermal conductivity was compared.", "properties": {"Young's modulus": {"bar": "missed, with an error in a change of 31%, against a bar of 22% and 143% for predicting no change", "least_change_taken_as_resolved": "37%"}, "dielectric constant κ": {"bar": "missed, with an error in a change of 23%, against a bar of 15% and 40% for predicting no change", "least_change_taken_as_resolved": "27%"}, "mean bond length": {"bar": "missed, with an error in a change of 2.7% among films, against a bar of 2% and 22% for predicting no change", "least_change_taken_as_resolved": "4%"}, "mean coordination number": {"bar": "missed, with an error in a change of 13% (15% among films), against a bar of 10% and 69% for predicting no change", "least_change_taken_as_resolved": "17%"}}, "failed": {"refractive index": "an error in a change of 76%, against a bar of 3.5% and 18% for predicting no change"}}, "caution": "Some of these results are doubtful; see the notes after them.", "density_g_per_cm3": {"mean": 2.101, "standard_error": 0.0, "cells": 6}, "youngs_modulus_gpa": {"mean": 258.952, "standard_error": 1.136, "cells": 5}, "mean_coordination": {"mean": 4.553, "standard_error": 0.037, "cells": 6}, "mean_bond_length_angstrom": {"mean": 1.702, "standard_error": 0.003, "cells": 6}, "formation_energy_ev_per_atom": {"mean": 0.335, "standard_error": 0.006, "cells": 6}, "pressure_gpa": {"mean": -6.892, "standard_error": 0.727, "cells": 6}, "reuss_lower_bound_on_youngs_modulus_gpa": 251.095, "neighbours": {"B": {"B": {"number": 3.242, "median_distance_angstrom": 1.803}, "C": {"number": 1.563, "median_distance_angstrom": 1.612}}, "C": {"B": {"number": 3.478, "median_distance_angstrom": 1.612}, "C": {"number": 0.516, "median_distance_angstrom": 1.488}}}, "notes_on_the_results": {"remarks": ["Cell 1 gave no response to a field. Its ε∞ was very uneven or far too large, as a level in the gap can make it, and is left out.", "Cell 2 gave no response to a field. Its ε∞ was very uneven or far too large, as a level in the gap can make it, and is left out.", "Cell 3 gave no response to a field. Its gap in r²SCAN is under 0.25 eV, which is too narrow for a finite field.", "Cell 3 gave no elastic constants. The learned potential, which proposes the ions' moves, kept sliding into other minima.", "Cell 4's response to a field is kept, but is doubtful. Its gap in r²SCAN is under 0.25 eV on the spectrum's finer mesh, and defect levels often inflate such a cell's ε∞, which here is 15.9.", "HSE06's highest filled and lowest empty levels at Γ, which may be a defect's, lie 0.71, 0.58, 0.76, 0.68 eV apart in the cells. It puts the six levels on each side of the gap 0.51 eV further apart, on average, than r²SCAN does."]}, "run_times": ["melt and quenches on learned NEPs in LAMMPS, and an anneal on PET-MAD-S 1.6, 6 runs (99 to 101 atoms): 3,018 to 6,655 s each on 4 vCPUs (AMD EPYC, Intel Xeon).", "r²SCAN+rVV10 relaxation in VASP, 6 runs (99 to 101 atoms): 342 to 1,687 s each on 16 vCPUs (AMD EPYC, Intel Xeon).", "r²SCAN response to a field in VASP, 3 runs (99 to 101 atoms): 499 to 1,599 s each on 16 vCPUs (AMD EPYC, Intel Xeon).", "r²SCAN+rVV10 force constants in VASP, 3 runs (99 to 101 atoms): 418 to 676 s each on 16 vCPUs (AMD EPYC, Intel Xeon).", "r²SCAN+rVV10 elastic constants in VASP, 5 runs (99 to 101 atoms): 614 to 790 s each on 16 vCPUs (AMD EPYC, Intel Xeon).", "HSE06 levels in VASP, 4 runs (99 to 101 atoms): 33 to 53 s each on 16 vCPUs (AMD EPYC, Intel Xeon).", "r²SCAN optical spectrum in VASP, 4 runs (99 to 101 atoms): 127 to 241 s each on 16 vCPUs (AMD EPYC, Intel Xeon).", "r²SCAN response to a field in VASP, with no result: 46 s on 16 vCPUs (AMD EPYC).", "r²SCAN+rVV10 elastic constants in VASP, with no result: 403 s on 16 vCPUs (AMD EPYC)."]}